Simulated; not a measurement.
{"formula": "CsTlZnF6", "space_group": "Imma", "property": "refractive index and optical absorption", "method": {"name": "r²SCAN by independent particles, moved to HSE06's gap, without excitons, local fields, phonons or spin–orbit coupling", "program": "dft", "known_error": "In our tests on 54 crystals with direct gaps over 1.2 eV, it missed the refractive index measured below the gap by 3% on average, while Abbe numbers were about a quarter too high, and absorption near the edge was often only half the measured."}, "notes": ["If p, d or f levels of Tl form a band edge, spin–orbit coupling mixes them, which can brighten a weak or forbidden transition, though not one that parity forbids, and can shrink the spread between polarisations.", "The onsets share the error of HSE06's gap. In our tests on 31 oxides and halides of Zn, Cd, Ga, In, Ge, Sn or Sb, HSE06's gap was nearly always narrower than the measured one, by 0.55 eV on average.", "The remaining notes are on the crystal's structure and ground state.", "The gap of a halide in r²SCAN is typically 25 to 35% too narrow, by our tests."], "structure": {"cell": {"a": 7.533, "b": 7.953, "c": 10.785}, "sites": [["Cs", "4e", 0, 0.25, 0.5855], ["Tl", "4a", 0, 0, 0], ["Zn", "4c", 0.25, 0.25, 0.25], ["F", "4e", 0, 0.25, 0.2941], ["F", "4e", 0, 0.25, 0.9069], ["F", "16j", 0.2181, 0.0667, 0.1183]], "relaxed_in": "r²SCAN", "starting_structure": "a calculated one from the Alexandria database"}, "values": {"refractive_index_at_long_wavelengths": 1.53, "electronic_permittivity": 2.33, "refractive_index_at_589_nm": 1.54, "refractive_index_at_589_nm_by_polarisation": {"along a": 1.57, "along b": 1.53, "along c": 1.54}, "birefringence_at_long_wavelengths": 0.037, "birefringence_at_589_nm": 0.04, "abbe_number": 43, "onset_of_direct_absorption_at_1_per_μm_eV": 4.44, "onset_above_band_gap_eV": 0.76, "onset_of_direct_absorption_at_10_per_μm_eV": 5.38, "direct_absorption_at_589_nm_per_μm": 0, "efficiency_of_an_ideal_solar_cell_0.5_μm_thick_by_direct_absorption_percent": 0.0}, "ground_state": {"method": "r²SCAN", "program": "dft", "energy_above_hull_meV_per_atom": 4, "magnetic_order": "none"}, "notes_on_the_results": {"notes": ["Every transition is moved up by 1.58 eV, which makes the least direct gap 3.68 eV, as in HSE06. That is also its band gap.", "The transition across r²SCAN's least direct gap, at Γ, is forbidden or nearly so: its Kane energy 2|p|²/m is under 0.01 eV. The first transition at that point whose mean Kane energy is 1 eV or more lies 2.52 eV higher.", "Direct absorption that is under 1 per μm, but can still matter in a thick piece, begins at the least direct gap of 3.68 eV.", "Some polarisation reaches 1 per μm at 4.24 eV, and at 4.91 eV all of them do, a spread of 0.68 eV. By axis, it is first reached at 4.24 eV along a, 4.91 eV along b and 4.47 eV along c.", "Up to 11 eV, the mean ε₂, smoothed by 0.1 eV, has peaks of 1.3 at 6.9 eV, 0.94 at 8.3 eV and 1.1 at 10.5 eV."]}, "run_times": {"this_property": ["HSE06 single point with band energies (18 atoms, 3×3×3 k-mesh, bands at 2 k-points): 16 s on 16 vCPUs (AMD EPYC).", "r²SCAN single point with independent-particle optics (18 atoms, 72 k-points, 36-point k-mesh for the optics, 141 bands, k·p interpolation between the k-points): 71 s on 4 vCPUs (AMD EPYC).", "r²SCAN single point with independent-particle optics (18 atoms, 72 k-points, 1 k-point for the optics, 28 empty bands): 22 s on 4 vCPUs (AMD EPYC).", "Together these used 10 vCPU-minutes."]}}